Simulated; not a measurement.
{"formula": "BS2", "space_group": "P2_1/c", "property": "refractive index and optical absorption", "method": {"name": "r²SCAN+rVV10 by independent particles, moved to HSE06's gap, without excitons, local fields, phonons or spin–orbit coupling", "program": "dft", "known_error": "In our tests on 54 crystals with direct gaps over 1.2 eV, it missed the refractive index measured below the gap by 3% on average, while Abbe numbers were about a quarter too high, and absorption near the edge was often only half the measured."}, "notes": ["Local fields would lower the index and the absorption most for light polarised perpendicular to its chains.", "The onsets share the error of HSE06's gap. In our tests on 150 semiconductors to which it gave 1 to 4 eV, HSE06 missed the measured gap by 0.3 eV on average, and was up to about 1 eV too narrow in ionic ones.", "Coordinates of k are in the reciprocal axes of the conventional cell.", "The remaining notes are on the crystal's structure and ground state.", "The gap in r²SCAN+rVV10 is typically 20 to 30% too narrow, by our tests."], "structure": {"cell": {"a": 6.805, "b": 10.544, "c": 7.682, "beta": 117.67}, "sites": [["B", "4e", 0.02, 0.1344, 0.2516], ["B", "4e", 0.1728, 0.6334, 0.7655], ["S", "4e", 0.0832, 0.1977, 0.759], ["S", "4e", 0.2451, 0.5857, 0.2752], ["S", "4e", 0.245, 0.0329, 0.2728], ["S", "4e", 0.3886, 0.7393, 0.7845]], "relaxed_in": "r²SCAN+rVV10", "starting_structure": "a calculated one from the Materials Cloud three-dimensional crystals database, as copied in the data set Massive Atomic Diversity"}, "values": {"refractive_index_at_long_wavelengths": 2.17, "electronic_permittivity": 4.73, "refractive_index_at_589_nm": 2.28, "refractive_index_at_589_nm_by_polarisation": {"nearly perpendicular to the ab plane": 1.82, "at 6° from a": 2.37, "along b": 2.58}, "birefringence_at_long_wavelengths": 0.657, "birefringence_at_589_nm": 0.763, "abbe_number": 14, "onset_of_direct_absorption_at_1_per_μm_eV": 3.41, "onset_above_band_gap_eV": 0.14, "onset_of_direct_absorption_at_10_per_μm_eV": 3.64, "direct_absorption_at_589_nm_per_μm": 0, "efficiency_of_an_ideal_solar_cell_0.5_μm_thick_by_direct_absorption_percent": 1.6}, "ground_state": {"method": "r²SCAN+rVV10", "program": "dft", "energy_above_hull_meV_per_atom": 0, "magnetic_order": "none"}, "notes_on_the_results": {"notes": ["Every transition is moved up by 0.68 eV, which makes the least direct gap 3.41 eV, as in HSE06. The band gap in HSE06 is 3.26 eV, and without phonons nothing is absorbed between the two.", "The transition across r²SCAN+rVV10's least direct gap, at the zone-boundary point k = (0.5, 0, 0), is forbidden or nearly so: its Kane energy 2|p|²/m is under 0.01 eV. The first transition at that point whose mean Kane energy is 1 eV or more lies 0.07 eV higher.", "Some polarisation reaches 1 per μm at 3.41 eV, and at 3.85 eV all of them do, a spread of 0.44 eV.", "Up to 10 eV, the mean ε₂, smoothed, has peaks of 4.7 at 4.4 eV, 4.3 at 6.2 eV and 6.5 at 7.8 eV."]}, "run_times": {"this_property": ["HSE06 single point with band energies (24 atoms, 24 k-points, bands at 3 k-points): 56 s on 32 vCPUs (AMD EPYC).", "r²SCAN+rVV10 single point with independent-particle optics, 2 runs (24 atoms, 40 k-points): 21 s (1 k-point for the optics, 44 empty bands) and 8.1 min (94 empty bands) on 16 vCPUs (AMD EPYC).", "Together these used 2.7 vCPU-hours."]}}